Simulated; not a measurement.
{"film": "Ru", "face": "Ru(10-15)", "precursor": "Ru(C6H6)(chd)", "co_reactants": ["H2"], "abbreviations": {"chd": "1,3-cyclohexadiene, C6H8", "C6H6": "benzene, C6H6"}, "about": "A calculated cycle of thermal atomic layer deposition (ALD), in growth on one face of the film itself, so it says nothing of nucleation on another material. Its values are calculated, and use a measurement only where they say so. The precursor and the process may never have been tried, and volatility wasn't calculated. * marks an adsorbed species, (g) a gas and (s) a solid. Formulas show which atoms are joined, and no multiple bonds.", "caveat": "In rev-vdW-DF2's tests of this slab with Cl, CO and an adatom, a finer k-mesh than the energies' moved an energy of adsorption by up to 0.01 eV (0.6%), a wider cell (where the site was the same) by 0.01 eV (0.6%), and more held layers by 0.13 eV (7.0%), where the percentages are of those energies' mean size.", "series": ["Thermal ALD on Ru(10-15) with H2, in which the metal's precursor changes", "Thermal ALD on Ru(10-15) from Ru(C6H6)(chd), in which the co-reactant changes", "Thermal ALD from Ru(C6H6)(chd) and H2, in which the film or its face changes"], "conditions": "Ru(C6H6)(chd) at 10 Pa for 2 s, then H2 at 100 Pa for 10 s, each followed by 5 s in vacuum.", "method": {"slab": "The slab was cut from the crystal at rev-vdW-DF2's lattice (a = 2.711, c = 4.276 Å), and is 7.2 Å thick, with its lowest 50% of atoms held. It has narrow (0001) terraces, between steps of both close-packed sorts.", "dft": "Plane-wave PAW DFT in our DFT code. Each adsorbed fragment and each step was calculated alone on a slab about 11 to 14 Å wide. Learned potentials proposed poses and paths, and rev-vdW-DF2 gave the structures and the adsorbates' harmonic vibrations. r²SCAN+rVV10, optB88-vdW and RPBE are single points on those. optB88-vdW is close kin to rev-vdW-DF2, so their agreement shows little. RPBE has no dispersion, and can leave a molecule unbound on those structures, which acts as a false barrier to its landing, so its kinetics means little for bulky precursors.", "network": "The steps were listed by rule: the loss of each ligand, the scissions of small fragments, chosen transfers of H and of ligands, and the ways to volatile products. A step outside that list may be faster. A metal complex or silane that any of our cycles doses is taken only in the pose in which it lands, even where a step makes it on the face. Some have a form that is lower by 0.2 to about 2 eV, so such a step can be far too slow. A larger ligand breaks down only by the one or two routes that a rough search with the learned potential PET-MAD found easiest, and takes H in one order. That choice matters: for one Ru precursor, adding other cycles' carbon fragments cut the growth 7 to 600 times, and the precursor's own deposition thousands of times.", "rates": "Harmonic transition-state theory, on the adsorbates' own modes less a saddle's lowest, with those under 50 cm⁻¹ raised to that, and ideal gases with their full entropy. There's no tunnelling, and equivalent paths count once. Diffusion and a molecule's landing in its adsorbed state are assumed to have no barrier. An atom joins or leaves a solid, with no barrier, as a bare adatom. On a flat face a lone one usually lies well above the solid, so the last ligand may leave more easily at a real step or island. A metal atom can also do so with one of the face's O, as at a kink, and in a further run with one halogen. Either can give etching, which may or may not be real. Where DFT's layers of a compound film's own elements, or of Al or Zn, gather into islands, atoms also pass straight between those and the solids, which can speed etching as well as growth, though a step's values are a lone adatom's. Other atoms first have to leave theirs.", "simulation": "Our own mean-field rate equations, with 15 sites a nm² and nothing fitted to measurements, ran from the clean face for up to 100 cycles. Residues can go on building up for thousands, so even a growth that isn't marked as still changing may later fall, or stop. By-products never return, one with a metal, Si or B but no C or H leaves no faster than its vapour pressure in that functional allows (where it isn't also a reactant, and the calculated solids and 100 Pa of O2 can make it up; RPBE's is often many powers of ten above the others', and can give false etching), and the face keeps its structure. In a cycle, residues stay on top and block the face, and a solid that their chemical potentials favour is only noted. The precursor was also run by itself, on the steps that all its cycles on this face share, and once more with its metal's carbides, nitrides, oxides and phosphides free to grow and one atomic layer of the film within reach. Any carbon of its own can also become graphite, with no barrier, in a third such run, and in no other. In those three its own O, and its N except on a nitride, are crowded as its other fragments are. No other solid has a surface of its own, so the model can miss the growth of an oxide that ends a real window. The cycles ended sooner only where they repeated exactly, or were very slow to integrate. Any others are marked as still changing if their deposit varied by over 5% plus 0.005 atoms a nm² in the last 30, unless they swing. A swing's mean can depend on the time steps. Bare foreign adatoms that are under 1e-20 a site name no solid, unless the face also holds islands of them, or bare carbon chains.", "crowding": "A fragment's binding weakens as in DFT's layers of it, or of one with the same two or more atoms other than H, and steeply beyond the densest, which a small cell can make too sharp for a large ligand. Any other, and NH3, is raised by the layer's spreading pressure times its van der Waals footprint, and if it's volatile by at most its binding. Any attraction in DFT's layers is left out, unless single atoms gather into islands. A gas with a calculated vapour pressure counts as volatile above 1e-4 Pa, a sharp switch that can itself start or stop the growth. Only this cycle's own layers lend their curves, so another cycle on this face may crowd the same fragment differently. A molecule that may lie on top of the layer takes almost no room, so one that evaporates slowly can pile up past a layer. A metal complex's saddle is raised as its reactants are, and any other by the mean of its two sides. There are no hydrogen bonds between unlike species, so NH3 and H2O are hindered too much. In 5678 of our rev-vdW-DF2 calculations of a fragment or a saddle in a layer of another, made after this rule was chosen, the mean rise was 0.52 eV, and 0.80 eV by this rule, whose mean error was 0.50 eV (77% of the rises' mean size). 40% of those layers were of O, CO, Cl or F, and 75% on pure metals. A full layer can jam, since a step's products need their whole size in it, which can give a false lack of growth. Growth can be very sensitive to those sizes: making one residue 7% smaller cut one cycle's a hundredfold, and giving fragments that differ only in H their own sizes, in place of one, moved some onsets by over 200 K, in several functionals alike. The model also assumes that H crowds only H, that bare metal atoms crowd only each other, that a co-reactant's own O, N, halogen, Si, B, Al or Zn species crowd only each other (but for O beside a halide or oxide precursor), and that all the rest crowd each other. In DFT's layers those groups do crowd each other. The assumption stands in for a real layer's defects and for reactions on top of it, so the groups' amounts can add up to more than a real face holds. One further run has a single group. Where a layer was calculated in two cells, and its lone fragment binds more strongly in the wider one than in the narrower, that gain is left out, as is any smaller repulsion."}, "checks_against_measurements": ["This model missed our pass mark against published processes (70% of each outcome right, and temperatures within 50 K, better than guessing their median and 75% in order). So did an earlier version, whose cases guided its changes. It ran at its own doses, on flat faces, and is fitted to no case, but wasn't built blind to any. Growth counted, self-limited or not, at any temperature that the paper tried, unless one foreign solid stayed favoured. The figures are rev-vdW-DF2's. Its new cases are too few for a pass. Of 6 processes that grew the metal, it grew it in 3, but all of those are just old cases with one more dose. In 6 that grew an oxide or a nitride, it grew no metal, but nothing else either. For 7 precursors, its temperatures of decomposition were a mean 219 K from the published ones (42% of the absolute temperature; +162 K with its sign), or 120 K (23%; +40 K) if their carbon can become graphite, against 85 K for guessing their median. Many of the published ones are only upper bounds, and one is disputed. On the old cases, which are no test of the changes, it grew the metal in 19 of the 24 that did (RPBE in 4, and rev-vdW-DF2 in 2 if every adsorbate crowds every other), and wrongly in 3 of the 11 that didn't. It was off by 78 K (16%; +58 K) in 18 lowest reported temperatures of growth, against 47 K for guessing, and by 267 K (50%; +255 K) in 8 of decomposition, or 126 K (24%; +37 K) with graphite, against 86 K. Temperatures outside 50 to 650 °C count as those ends, and without graphite 9 of the 15 precursors didn't decompose below 650 °C. Most of the processes that grew the metal burn the ligands of Ru, Rh or Ir, and none confirms the model's growth from a chloride, or of a silicide or an aluminide.", "Against the tabulated enthalpies of 26 whole reactions of 12 precursors (halides, carbonyls and RuO₄), for each molecule of precursor, the mean absolute error was 1.57 eV (47% of the mean size) in rev-vdW-DF2, 1.59 (47%) in r²SCAN+rVV10, 1.94 (57%) in optB88-vdW and 1.76 (52%) in RPBE. Every one was too far uphill in every method, so the methods' spread doesn't show this error. VASP repeated three of them in all but RPBE, and was a further 0.05 to 0.36 eV uphill (2% to 13% of the error). In rev-vdW-DF2, 93 differences between them of over 0.3 eV (5.1 on average) were 15% off, and 95% had the right sign. So rev-vdW-DF2 missed our pass mark (0.5 eV and 15%). For 3 that burn two precursors' ligands, the mean absolute error was 5.53 eV (8.9% of the mean size) in rev-vdW-DF2, 4.46 (7.1%) in r²SCAN+rVV10, 5.67 (9.1%) in optB88-vdW and 4.88 (7.8%) in RPBE. So rev-vdW-DF2 missed our pass mark (the same).", "Against 15 barriers of small molecules on Ru, Rh, Ir and NiAl, derived from measurements (three are those of functionals that match molecular beams, one of them RPBE), the mean absolute error was 0.41 eV (46% of the mean size) in rev-vdW-DF2, 0.50 (55%) in r²SCAN+rVV10, 0.35 (39%) in optB88-vdW and 0.16 (18%) in RPBE. On average rev-vdW-DF2 put the 7 from the gas 0.56 eV (77%) too low, the 5 splittings on the surface 0.29 eV (31%) too low and the 3 recombinations 0.28 eV (22%) too high. In rev-vdW-DF2, 29 differences between them of over 0.2 eV (0.87 on average) were 58% off, and 86% had the right sign. So rev-vdW-DF2 missed our pass mark (0.2 eV and 25%, with differences under 50% off and 85% right in sign). RPBE met it. Trends between faces are barely tested. No measured case had a halogen, a precursor or a large ligand, or was on Mo or a silicide.", "Against 9 binding energies of H, O and small molecules on Ru, Rh and Ir, derived from measurements, the mean absolute error was 0.33 eV (29% of the mean size) in rev-vdW-DF2, 0.49 (43%) in r²SCAN+rVV10, 0.33 (29%) in optB88-vdW and 0.29 (25%) in RPBE. In rev-vdW-DF2, all of them were too strong. RPBE's error is mostly that of NH₃ and two alkanes, which it binds too weakly or not at all. In rev-vdW-DF2, 7 differences between them of over 0.2 eV (0.61 on average) were 25% off, and 100% had the right sign. So rev-vdW-DF2 missed our pass mark (0.2 eV and 25%, with differences under 50% off and 85% right in sign). Trends between faces are barely tested. No measured case had a halogen, a precursor or a large ligand, or was on Mo or a compound."], "this_network": {"fragments": 42, "steps": {"with a saddle": 54, "with no saddle on their lowest proposed path": 2}, "layers": 8}, "how_steps_are_given": "Each functional's list is the reaction energy and the barrier (electronic, in eV), and log10 of the rate constant per second at 200, 300 and 400 °C. All are for the bare face, and count from reactants that lie apart, so crowding changes them. A rate is the constant times each reactant's coverage, and a landing's is for one site at its dose's pressure. The bonds and the prefactor are rev-vdW-DF2's, and the prefactor goes with the electronic barrier at 300 °C. The lists of fastest steps rank only scissions, chosen transfers and desorption, and not additions or most other reverse steps, which may be faster.", "cycle": {"simulation": "rev-vdW-DF2's at 350 °C", "outcome": "self-limited growth, with solid C favoured", "its last cycle's balance for each Ru atom, to two figures, without traces but with side reactions, which an endless supply of gas can make huge": "Ru(C6H6)(chd)(g) → Ru(s) + 0.15 chd(g) + 1.7 C6H6(g) + 0.37 C2H4(g) + 0.42 H2(g)", "route": "One closed route along that cycle's net flows, for one unit of Ru. Others run beside it, so its net reaction needn't be the balance. On balance this route takes up no H2.", "net": {"reaction": "Ru(C6H6)(chd)(g) → Ru(s) + 5/3 C6H6(g) + C2H4(g)", "electronic energy, and free energy at 200, 300 and 400 °C with each gas at 1 bar, in eV": {"rev-vdW-DF2": [-0.81, -2.16, -2.42, -2.68], "r²SCAN+rVV10": [-0.69, -2.05, -2.31, -2.57], "optB88-vdW": [-0.95, -2.31, -2.57, -2.83], "RPBE": [-1.24, -2.6, -2.86, -3.12]}, "agreement": "The functionals agree on the sign at 300 °C, where they differ by up to 0.55 eV, or 22% of its mean size.", "by_other_methods": {"about": "Enthalpy at 298 K, partly from measurement. The gases and the solid's free atoms are in each method, in Gaussians, with rev-vdW-DF2's vibrations. The atoms condense by their elements' measured enthalpies of sublimation (CRC Handbook, 2000), and a compound forms from its elements in rev-vdW-DF2. It has no spin–orbit coupling, whose lowering of a heavy atom would put deposition further downhill. No rate or simulation uses it. Against the tabulated enthalpies of 12 reductions of gaseous halides and oxides by H₂, the mean absolute error was 0.46 eV (20% of the mean size) in ωB97M-V, 0.55 (23%) in ωB97M(2) and 0.35 (15%) in CCSD(T). So ωB97M-V missed our pass mark (0.5 eV and 15%). On the 26 reactions by which the slabs' methods were checked, the mean absolute error was 0.72 eV (21% of the mean size) in ωB97M-V, 0.85 (25%) in ωB97M(2) and 0.32 (9.4%) in CCSD(T). On the 3 that burn ligands, the mean absolute error was 1.68 eV (2.7% of the mean size) in ωB97M-V, 1.68 (2.7%) in ωB97M(2) and 0.32 (2.1%) in CCSD(T) (on the 1 that gave a value). No scored case had Rh or Ir.", "enthalpy_at_25_°C_eV": {"CCSD(T)": -0.59, "ωB97M-V": -1.2, "ωB97M(2)": -0.21}}}, "doses": [{"dose": "Ru(C6H6)(chd)", "sum": "Ru(C6H6)(chd)(g) → Ru(s) + 5/3 C6H6(g) + 2/3 CHCHC* + 4/3 H2(g)", "steps": [{"step": "Ru(C6H6)(chd)(g) → Ru(C6H6)(chd)*", "rev-vdW-DF2": [-4.08, 0.0, 3.7, 3.7, 3.6], "r²SCAN+rVV10": [-4.68, 0.0, 3.7, 3.7, 3.6], "optB88-vdW": [-3.79, 0.0, 3.7, 3.7, 3.6], "RPBE": [-1.02, 0.0, 3.7, 3.7, 3.6]}, {"step": "Ru(C6H6)(chd)* → Ru(chd)* + C6H6*", "times": "2/3", "note": "Its lowest proposed path had no saddle. Any further barrier is the height of a pose on that path over the lowest one.", "rev-vdW-DF2": [-1.95, 12.1, 12.4, 12.5], "r²SCAN+rVV10": [-2.04, 0.22, 11.1, 11.5, 11.8], "optB88-vdW": [-2.05, 0.0, 13.0, 13.1, 13.1], "RPBE": [-2.18, 0.0, 13.0, 13.1, 13.1], "log10_prefactor": 13.4}, {"step": "Ru(C6H6)(chd)* → Ru(cyclo[CH2CHCHCHCHCH])(C6H6)* + H*", "times": "1/3", "note": "Its top is the highest of several saddles.", "rev-vdW-DF2": [-2.07, 0.42, 8.7, 9.4, 9.9], "r²SCAN+rVV10": [-2.15, 0.41, 8.8, 9.5, 9.9], "optB88-vdW": [-2.14, 0.45, 8.3, 9.1, 9.6], "RPBE": [-2.05, 0.61, 6.7, 7.7, 8.4], "bonds_at_the_saddle": "C–H 1.10 Å", "log10_prefactor": 13.1}, {"step": "Ru(cyclo[CH2CHCHCHCHCH])(C6H6)* → Ru(C6H6)* + cyclo[CH2CHCHCHCHCH]*", "times": "1/3", "rev-vdW-DF2": [-0.46, 0.49, 7.7, 8.7, 9.4], "r²SCAN+rVV10": [-0.52, 0.54, 7.1, 8.2, 8.9], "optB88-vdW": [-0.54, 0.38, 8.7, 9.5, 10.1], "RPBE": [-0.8, 0.25, 10.1, 10.7, 11.1], "bonds_at_the_saddle": "Ru–C 3.14 Å", "log10_prefactor": 12.9}, {"step": "Ru(chd)* → Ru(cyclo[CH2CHCHCHCHCH])* + H*", "times": "2/3", "rev-vdW-DF2": [-0.43, 0.28, 10.6, 11.0, 11.3], "r²SCAN+rVV10": [-0.45, 0.31, 10.3, 10.7, 11.1], "optB88-vdW": [-0.43, 0.3, 10.3, 10.8, 11.1], "RPBE": [-0.41, 0.3, 10.4, 10.8, 11.1], "bonds_at_the_saddle": "C–H 1.40 Å", "log10_prefactor": 13.4}, {"step": "Ru(cyclo[CH2CHCHCHCHCH])* → Ru* + cyclo[CH2CHCHCHCHCH]*", "times": "2/3", "note": "Its top is the highest of several saddles.", "rev-vdW-DF2": [0.04, 1.11, 1.4, 3.4, 4.7], "r²SCAN+rVV10": [0.03, 1.23, 0.2, 2.4, 3.9], "optB88-vdW": [0.03, 1.13, 1.3, 3.3, 4.6], "RPBE": [0.06, 1.47, -2.4, 0.2, 2.1], "bonds_at_the_saddle": "Ru–C 3.00 Å", "log10_prefactor": 13.1}, {"step": "Ru(C6H6)* → Ru(cyclo[CCHCHCHCHCH])* + H*", "times": "1/3", "rev-vdW-DF2": [0.02, 0.85, 5.5, 6.8, 7.7], "r²SCAN+rVV10": [-0.07, 0.84, 5.6, 6.9, 7.8], "optB88-vdW": [0.99, 4.0, 5.5, 6.7], "RPBE": [0.26, 1.18, 2.0, 3.9, 5.3], "bonds_at_the_saddle": "C–H 1.55 Å", "log10_prefactor": 14.3}, {"step": "Ru(cyclo[CCHCHCHCHCH])* → Ru* + cyclo[CCHCHCHCHCH]*", "times": "1/3", "note": "Its lowest proposed path only rose, with no saddle, so the barrier is a lower bound for that path.", "rev-vdW-DF2": [-0.08, 0.3, 9.4, 9.9, 10.3], "r²SCAN+rVV10": [0.36, 8.8, 9.4, 9.9], "optB88-vdW": [-0.04, 0.3, 9.4, 9.9, 10.3], "RPBE": [0.08, 0.33, 9.1, 9.7, 10.1], "log10_prefactor": 12.6}, {"step": "cyclo[CH2CHCHCHCHCH]* → C6H6* + H*", "rev-vdW-DF2": [-0.55, 0.32, 10.6, 10.9, 11.2], "r²SCAN+rVV10": [-0.59, 0.34, 10.3, 10.7, 11.0], "optB88-vdW": [-0.48, 0.42, 9.5, 10.0, 10.5], "RPBE": [-0.33, 0.55, 8.1, 8.9, 9.5], "bonds_at_the_saddle": "C–H 1.42 Å", "log10_prefactor": 13.7}, {"step": "C6H6* → C6H6(g)", "times": "5/3", "rev-vdW-DF2": [2.53, 2.53, -10.4, -5.7, -2.5], "r²SCAN+rVV10": [2.88, 2.88, -14.1, -8.8, -5.1], "optB88-vdW": [2.37, 2.37, -8.6, -4.2, -1.2], "RPBE": [0.93, 0.93, 6.7, 8.4, 9.5], "log10_prefactor": 16.6}, {"step": "cyclo[CCHCHCHCHCH]* → cyclo[CCCHCHCHCH]* + H*", "times": "1/3", "rev-vdW-DF2": [0.05, 0.77, 6.5, 7.7, 8.6], "r²SCAN+rVV10": [0.84, 5.8, 7.1, 8.1], "optB88-vdW": [0.07, 0.82, 6.0, 7.3, 8.2], "RPBE": [0.03, 0.81, 6.1, 7.4, 8.3], "bonds_at_the_saddle": "C–H 1.62 Å", "log10_prefactor": 14.5}, {"step": "cyclo[CCCHCHCHCH]* → CCHCHCHCHC*", "times": "1/3", "rev-vdW-DF2": [-0.65, 0.61, 7.7, 8.7, 9.5], "r²SCAN+rVV10": [-0.74, 0.55, 8.3, 9.2, 9.9], "optB88-vdW": [-0.6, 0.65, 7.2, 8.3, 9.1], "RPBE": [-0.6, 0.67, 7.0, 8.2, 9.0], "bonds_at_the_saddle": "C–C 1.91 Å", "log10_prefactor": 14.1}, {"step": "CCHCHCHCHC* → 2 CHCHC*", "times": "1/3", "rev-vdW-DF2": [-0.13, 0.71, 5.8, 7.1, 8.0], "r²SCAN+rVV10": [-0.26, 0.71, 5.8, 7.0, 7.9], "optB88-vdW": [-0.11, 0.74, 5.5, 6.8, 7.7], "RPBE": [-0.17, 0.74, 5.5, 6.8, 7.7], "bonds_at_the_saddle": "C–C 1.92 Å", "log10_prefactor": 13.3}, {"step": "2 H* → H2*, with no saddle by assumption", "times": "4/3", "note": "Many starts of H2* fell apart as they relaxed on the learned potential PET-MAD, so the simulation lets it split and rejoin with no saddle, beside any path that has one. DFT didn't test that.", "reaction_energy_eV": {"rev-vdW-DF2": 0.68, "r²SCAN+rVV10": 0.75, "optB88-vdW": 0.67, "RPBE": 0.64}}, {"step": "H2* → H2(g)", "times": "4/3", "rev-vdW-DF2": [0.61, 0.61, 7.9, 9.0, 9.7], "r²SCAN+rVV10": [0.76, 0.76, 6.3, 7.6, 8.5], "optB88-vdW": [0.55, 0.55, 8.5, 9.5, 10.1], "RPBE": [0.41, 0.41, 10.0, 10.7, 11.1], "log10_prefactor": 14.3}, {"step": "Ru* → Ru(s)", "reaction_energy_eV": {"rev-vdW-DF2": -0.42, "r²SCAN+rVV10": -0.42, "optB88-vdW": -0.39, "RPBE": -0.36}}]}, {"dose": "H2", "sum": "2/3 CHCHC* + 4/3 H2(g) → C2H4(g)", "steps": [{"step": "CHCHC* → CHC* + CH*", "times": "2/3", "rev-vdW-DF2": [-0.38, 1.29, 0.1, 2.4, 4.0], "r²SCAN+rVV10": [-0.46, 1.35, -0.6, 1.8, 3.5], "optB88-vdW": [-0.26, 1.34, -0.5, 1.9, 3.6], "RPBE": [-0.27, 1.31, -0.1, 2.2, 3.8], "bonds_at_the_saddle": "C–C 1.75 Å", "log10_prefactor": 13.7}, {"step": "H2(g) → H2*", "times": "4/3", "rev-vdW-DF2": [-0.61, 0.0, 5.8, 5.7, 5.7], "r²SCAN+rVV10": [-0.76, 0.0, 5.8, 5.7, 5.7], "optB88-vdW": [-0.55, 0.0, 5.8, 5.7, 5.7], "RPBE": [-0.41, 0.0, 5.8, 5.7, 5.7]}, {"step": "H2* → 2 H*, with no saddle by assumption", "times": "4/3", "note": "Many starts of H2* fell apart as they relaxed on the learned potential PET-MAD, so the simulation lets it split and rejoin with no saddle, beside any path that has one. DFT didn't test that.", "reaction_energy_eV": {"rev-vdW-DF2": -0.68, "r²SCAN+rVV10": -0.75, "optB88-vdW": -0.67, "RPBE": -0.64}}, {"step": "CHC* + H* → C2H2*", "times": "2/3", "rev-vdW-DF2": [0.53, 0.68, 5.9, 7.1, 8.0], "r²SCAN+rVV10": [0.57, 0.72, 5.4, 6.8, 7.7], "optB88-vdW": [0.54, 0.7, 5.6, 6.9, 7.8], "RPBE": [0.55, 0.7, 5.6, 6.9, 7.9], "bonds_at_the_saddle": "C–H 1.55 Å", "log10_prefactor": 13.1}, {"step": "2 CH* → C2H2*", "times": "1/3", "rev-vdW-DF2": [0.38, 1.45, -2.5, 0.2, 2.1], "r²SCAN+rVV10": [0.45, 1.56, -3.7, -0.8, 1.3], "optB88-vdW": [0.31, 1.36, -1.6, 0.9, 2.7], "RPBE": [0.34, 1.39, -1.9, 0.7, 2.5], "bonds_at_the_saddle": "C–C 2.09 Å", "log10_prefactor": 12.9}, {"step": "C2H2* + H* → CH2CH*", "rev-vdW-DF2": [0.61, 0.93, 2.5, 4.3, 5.6], "r²SCAN+rVV10": [0.67, 1.04, 1.4, 3.4, 4.8], "optB88-vdW": [0.6, 0.9, 2.8, 4.6, 5.8], "RPBE": [0.6, 0.93, 2.5, 4.3, 5.6], "bonds_at_the_saddle": "C–H 1.41 Å", "log10_prefactor": 12.5}, {"step": "CH2CH* + H* → C2H4*", "rev-vdW-DF2": [0.07, 0.59, 6.1, 7.4, 8.4], "r²SCAN+rVV10": [0.17, 0.7, 4.9, 6.4, 7.5], "optB88-vdW": [0.42, 7.8, 8.9, 9.6], "RPBE": [-0.31, 0.23, 9.8, 10.5, 11.0], "bonds_at_the_saddle": "C–H 1.68 Å", "log10_prefactor": 12.6}, {"step": "C2H4* → C2H4(g)", "rev-vdW-DF2": [1.78, 1.78, -2.2, 1.0, 3.3], "r²SCAN+rVV10": [2.03, 2.03, -4.8, -1.2, 1.4], "optB88-vdW": [1.71, 1.71, -1.4, 1.7, 3.8], "RPBE": [1.1, 1.1, 5.1, 7.0, 8.4], "log10_prefactor": 16.7}]}]}, "competing_reactions": {"fastest_steps_of_each_reactant_and_ligand": {"Ru(C6H6)(chd)*": [{"step": "Ru(C6H6)(chd)* → Ru(chd)* + C6H6*", "values": "as above"}, {"step": "Ru(C6H6)(chd)* → Ru(cyclo[CCHCHCHCHCH])(chd)* + H*", "rev-vdW-DF2": [-1.94, 0.24, 11.7, 12.0, 12.2], "r²SCAN+rVV10": [-2.05, 0.24, 11.6, 11.9, 12.1], "optB88-vdW": [-1.95, 0.28, 11.2, 11.6, 11.8], "RPBE": [-1.9, 0.28, 11.2, 11.6, 11.8], "bonds_at_the_saddle": "C–H 1.56 Å", "log10_prefactor": 14.0}, {"step": "Ru(C6H6)(chd)* → Ru(C6H6)* + chd*", "note": "Its top is the highest of several saddles.", "rev-vdW-DF2": [-2.12, 0.35, 9.8, 10.3, 10.7], "r²SCAN+rVV10": [-2.17, 0.41, 9.0, 9.7, 10.2], "optB88-vdW": [-2.32, 0.22, 11.1, 11.4, 11.6], "RPBE": [-2.54, 0.39, 9.3, 10.0, 10.4], "bonds_at_the_saddle": "Ru–C 2.94 Å", "log10_prefactor": 13.3}, {"step": "Ru(C6H6)(chd)* → Ru(C6H6)(chd)(g)", "rev-vdW-DF2": [4.08, 4.08, -25.9, -18.1, -12.7], "r²SCAN+rVV10": [4.68, 4.68, -32.3, -23.5, -17.3], "optB88-vdW": [3.79, 3.79, -22.8, -15.6, -10.6], "RPBE": [1.02, 1.02, 6.6, 8.7, 10.1], "log10_prefactor": 17.7}], "H2*": [{"step": "H2* → 2 H*, with no saddle by assumption", "values": "as above"}, {"step": "H2* → 2 H*", "rev-vdW-DF2": [-0.68, 0.11, 12.3, 12.5, 12.6], "r²SCAN+rVV10": [-0.75, 0.07, 12.7, 12.8, 12.8], "optB88-vdW": [-0.67, 12.1, 12.3, 12.4], "RPBE": [-0.64, 0.13, 12.1, 12.2, 12.4], "bonds_at_the_saddle": "H–H 1.23 Å", "log10_prefactor": 13.4}, {"step": "H2* → H2(g)", "values": "as above"}], "chd*": [{"step": "chd* → cyclo[CH2CHCHCHCHCH]* + H*", "rev-vdW-DF2": [-0.41, 0.24, 11.3, 11.6, 11.7], "r²SCAN+rVV10": [-0.49, 0.23, 11.4, 11.6, 11.8], "optB88-vdW": [-0.36, 0.32, 10.4, 10.8, 11.1], "RPBE": [-0.31, 0.35, 10.1, 10.6, 10.9], "bonds_at_the_saddle": "C–H 1.44 Å", "log10_prefactor": 13.6}, {"step": "chd* → chd(g)", "rev-vdW-DF2": [3.05, 3.05, -14.5, -8.9, -5.0], "r²SCAN+rVV10": [3.44, 3.44, -18.6, -12.3, -7.9], "optB88-vdW": [2.97, 2.97, -13.6, -8.1, -4.4], "RPBE": [1.6, 1.6, 0.9, 3.8, 5.8], "log10_prefactor": 17.9}], "C6H6*": [{"step": "C6H6* → cyclo[CCHCHCHCHCH]* + H*", "rev-vdW-DF2": [-0.25, 0.43, 9.5, 10.1, 10.5], "r²SCAN+rVV10": [-0.39, 0.34, 10.5, 10.9, 11.1], "optB88-vdW": [-0.13, 0.57, 8.1, 8.9, 9.4], "RPBE": [0.03, 0.72, 6.5, 7.5, 8.3], "bonds_at_the_saddle": "C–H 1.51 Å", "log10_prefactor": 13.9}, {"step": "C6H6* → C6H6(g)", "values": "as above"}]}, "the_precursor_alone": {"about": "One dose and purge of the precursor on the clean face at 400 °C, in rev-vdW-DF2's simulation.", "gases_given_off_less_taken_up_per_nm2": {"C6H6(g)": 120, "H2(g)": 65, "Ru(C6H6)(chd)(g)": -63, "chd(g)": 6.6}, "left_on_each_nm2": {"C2*": 8.5, "CHCHC*": 0.096}, "one_of_its_routes": "Ru(C6H6)(chd)(g) → Ru(s) + 2 C6H6(g) + H2(g)", "steps": [{"step": "Ru(C6H6)(chd)(g) → Ru(C6H6)(chd)*", "values": "as above"}, {"step": "Ru(C6H6)(chd)* → Ru(chd)* + C6H6*", "values": "as above"}, {"step": "Ru(chd)* → Ru(cyclo[CH2CHCHCHCHCH])* + H*", "values": "as above"}, {"step": "Ru(cyclo[CH2CHCHCHCHCH])* → Ru* + cyclo[CH2CHCHCHCHCH]*", "values": "as above"}, {"step": "cyclo[CH2CHCHCHCHCH]* → C6H6* + H*", "values": "as above"}, {"step": "C6H6* → C6H6(g)", "times": "2", "values": "as above"}, {"step": "2 H* → H2*, with no saddle by assumption", "values": "as above"}, {"step": "H2* → H2(g)", "values": "as above"}, {"step": "Ru* → Ru(s)", "values": "as above"}]}, "by_thermodynamics": {"about": "Each reactant's most favourable overall reaction by itself or with the film, whatever its rate, among the calculated solids and this network's gases, by rev-vdW-DF2's free energy at 300 °C.", "Ru(C6H6)(chd)": {"reaction": "Ru(C6H6)(chd)(g) → Ru(s) + 17/2 C(s) + 7/2 CH4(g)", "electronic energy, and free energy at 200, 300 and 400 °C with each gas at 1 bar, in eV": {"rev-vdW-DF2": [-5.39, -7.0, -7.3, -7.58], "r²SCAN+rVV10": [-5.57, -7.17, -7.47, -7.75], "optB88-vdW": [-5.54, -7.15, -7.45, -7.73], "RPBE": [-4.44, -6.05, -6.35, -6.63]}, "agreement": "The functionals agree on the sign at 300 °C, where they differ by up to 1.12 eV, or 16% of its mean size."}, "H2": "none"}, "decomposition_in_the_gas": {"method": "Single points in Gaussian bases in our DFT code, on PBE0-D3(BJ) structures, for the single steps that a search with the learned potential OrbMol-v2 found likeliest. Saddles have transition-state theory's rates, and bonds that break without one a ceiling, from rejoining at every collision. The rates are for 10 Pa of the vapour in 100 Pa of N2, and are forward ones alone, so less is lost where the products rejoin. Surfaces, chains and routes of several steps aren't counted, and can be far faster. Against 5 measured rates of silanes' and aluminium alkyls' eliminations at high pressure, the rates were off by a mean factor of 18.1 in ωB97M-V, 19.8 in PBE0-D3(BJ) and 86.0 in r²SCAN-D4. As free-energy barriers, in ωB97M-V, 8 differences between them of over 0.2 eV (0.68 on average) were 29% off, and 100% had the right sign. So ωB97M-V missed our pass mark (tenfold, with differences under 50% off and 85% right in sign). No transition metal's rate was checked, nor the slowing at low pressure. These rates aren't in the simulation.", "Ru(C6H6)(chd)": {"fastest_at_400_°C": "Ru(C6H6)(chd) → Ru(chd) + C6H6", "doubts": ["A cyclic diene can pass its hydrogens to the metal and on to another ligand, or lose them as H2, in several steps, which the total lacks.", "Some of these results are doubtful; see the notes after them."], "log10 of a ceiling on the calculated channels' forward rate per second at 200, 300 and 400 °C": {"ωB97M-V": [-14.0, -8.3, -4.3], "PBE0-D3(BJ)": [-14.0, -8.3, -4.3], "r²SCAN-D4": [-15.0, -9.1, -5.0], "ωB97M(2)": [-20.2, -13.4, -8.6], "CCSD(T)": [-17.6, -11.3, -6.8]}, "notes_on_the_results": {"doubts": ["ωB97M-V's energy of Ru(C6H6)(chd) → Ru(chd) + C6H6 is 33 kJ/mol below CCSD(T)'s 338 (both electronic), so the main value is unsure.", "The energy of Ru(C6H6)(chd) → Ru(chd) + C6H6 by ωB97M(2) lies 47 kJ/mol outside the other functionals' 305 to 314 (all electronic). Either side may be wrong."]}}, "H2": {"fastest_at_400_°C": "H2 → 2 H", "log10 of a ceiling on the calculated channels' forward rate per second at 200, 300 and 400 °C": {"ωB97M-V": [-39.8, -31.6, -25.8], "PBE0-D3(BJ)": [-38.0, -30.1, -24.5], "r²SCAN-D4": [-39.4, -31.3, -25.6], "ωB97M(2)": [-39.8, -31.6, -25.8], "CCSD(T)": [-40.2, -31.9, -26.1]}}}}, "simulated_growth": {"about": "Simulated every 25 °C. Growth is the metal's atoms a nm² in the last cycle, and counts from 0.15. It's unlimited, as in chemical vapour deposition, if it's over 30 or if a dose of the precursor by itself still deposits over a quarter as much after 200 to 1,900 s of it, on the shared steps, which lack any traps or routes that this cycle's add. That deposit may then still be changing, by tenfold or more. What one reactant deposits otherwise is named at about that share, and etching is a net loss of the metal. Such rates assume an endless supply of gas. Self-limited growth needn't be saturated, since the cycle may clear the residues that stop a reactant by itself. A window is where growth is self-limited, the metal's share of the deposit is within 9 at.% of the film's, the precursor doesn't go on depositing with its residues, and no foreign solid is named. One is named only if it's favoured at the end of every dose (in unlimited growth, of the precursor's), among the elements and the incomplete set of compounds, nearly all binary, that were calculated. The face also has to hold over one atom a nm² of each of its foreign elements, even if only in whole ligands, so a solid may be favoured within a window too. Of several, the one that gains most for each of its atoms is named, though another may be more stable. All four functionals put every checked deposition from a halide, a carbonyl or RuO4 too far uphill, by about half of its enthalpy's mean size, so a lack of growth, or etching, may be false even where they agree.", "doubt": "In the model all sites are alike, and each fragment and top has the best place that was found, so on this face every site can act as the step's edge, and the terraces have no paths of their own. As the precursor lands, a ligand already lets go of much of its hold on the metal, so its binding includes that, and its first barriers aren't those of the whole molecule. Whether a search finds such a form is partly chance, and can make similar precursors' binding differ by over 2 eV. The precursor's carbon has no sink in the model's main runs, so any that stays shuts the face, and limits the growth by assumption. A lack of deposition by the precursor alone, or a window's upper end, is therefore no sign that it's stable. In the other limit, if its carbon can also become graphite with no barrier, which may be too easy, the precursor alone first goes on depositing at 300 °C in rev-vdW-DF2. Only bare C atoms and chains become graphite, so any other fragments can jam the face, and delay that by over 100 K.", "rev-vdW-DF2": {"outcomes": {"50 to 275 °C": "no growth of Ru, with solid C favoured", "300 to 650 °C": "self-limited growth, with solid C favoured"}, "°C": [100, 150, 200, 250, 300, 350, 400], "Ru in a cycle": [0, 0, 0, 0.0093, 0.28, 1.5, 3.4], "Ru from the precursor alone, with no sink for its carbon": [0, 0, 0, 0, 0, 0, 0], "Ru from the precursor alone, if its residues can form solids, and its carbon graphite, with no barrier": [0, 0, 0, 0, 1.0, 81, 66], "C left in broken ligands by its first dose": [12, 17, 17, 17, 17, 17, 17], "at_275_°C_where_the_cycles_give_no_growth": {"left_on_each_nm2": {"CHCHC*": 5.0, "C2*": 0.85}, "most_limiting_step": "CHCHC* → CHC* + CH*, in the dose and purge of H2. Its barrier on the bare face is 1.29 eV. Made ten times faster both ways, it raises the growth a few cycles later from 0.068 to 0.3, the most of 21 tried that pile up no residue. Over the last 20 of 200 more cycles the mean growth is 0.34 with that haste, and 0.068 without."}}, "r²SCAN+rVV10": {"outcomes": {"50 to 200 °C": "no growth of Ru", "225 to 325 °C": "no growth of Ru, with solid C favoured", "350 to 650 °C": "self-limited growth, with solid C favoured"}, "°C": [100, 150, 200, 250, 300, 350, 400], "Ru in a cycle": [0, 0, 0, 0, 0.016, 0.38, 1.9], "Ru from the precursor alone, with no sink for its carbon": [0, 0, 0, 0, 0, 0, 0], "Ru from the precursor alone, if its residues can form solids, and its carbon graphite, with no barrier": [0, 0, 0, 0, 0, 0.58, 42], "still_changing_in_the_last_cycle": "75 °C", "earlier_cycles_that_did_grow_where_the_last_doesn't,_if_ten_or_more": {"50 °C": 10, "75 °C": 11}, "C left in broken ligands by its first dose": [9.8, 16, 17, 17, 17, 17, 17], "at_325_°C_where_the_cycles_give_no_growth": {"left_on_each_nm2": {"CHCHC*": 4.7, "C2*": 1.2}, "most_limiting_step": "CHCHC* → CHC* + CH*, in the dose and purge of H2. Its barrier on the bare face is 1.35 eV. Made ten times faster both ways, it raises the growth a few cycles later from 0.1 to 0.48, the most of 20 tried that pile up no residue. Over the last 20 of 200 more cycles the mean growth is 0.49 with that haste, and 0.1 without."}}, "optB88-vdW": {"outcomes": {"50 °C": "no growth of Ru, with solid C favoured", "75 °C": "no growth of Ru", "100 to 275 °C": "no growth of Ru, with solid C favoured", "300 to 650 °C": "self-limited growth, with solid C favoured"}, "°C": [100, 150, 200, 250, 300, 350, 400], "Ru in a cycle": [0, 0, 0, 0.01, 0.37, 7.4, 14], "Ru from the precursor alone, with no sink for its carbon": [0, 0, 0, 0, 0, 0, 0], "Ru from the precursor alone, if its residues can form solids, and its carbon graphite, with no barrier": [0, 0, 0, 0, 0.17, 51, 31], "C left in broken ligands by its first dose": [11, 17, 17, 17, 17, 17, 17], "at_275_°C_where_the_cycles_give_no_growth": {"left_on_each_nm2": {"CHCHC*": 5.3, "C2*": 0.3}, "most_limiting_step": "CHCHC* → CHC* + CH*, in the dose and purge of H2. Its barrier on the bare face is 1.34 eV. Made ten times faster both ways, it raises the growth a few cycles later from 0.086 to 0.42, the most of 22 tried that pile up no residue. Over the last 20 of 200 more cycles the mean growth is 0.46 with that haste, and 0.086 without."}}, "RPBE": {"outcomes": {"50 to 275 °C": "self-limited growth", "300 to 650 °C": "self-limited growth, with solid C favoured"}, "°C": [100, 150, 200, 250, 300, 350, 400], "Ru in a cycle": [0.48, 1.1, 0.96, 1.0, 2.9, 2.6, 1.4], "Ru from the precursor alone, with no sink for its carbon": [0, 0.01, 0.1, 0, 0, 0, 0], "Ru from the precursor alone, if its residues can form solids, and its carbon graphite, with no barrier": [0, 0.01, 3.9, 23, 94, 120], "still_changing_in_the_last_cycle": "50 to 100 and 200 °C", "C left in broken ligands by its first dose": [1.5, 1.9, 1.4, 1.4, 4.8, 11, 12]}, "rev-vdW-DF2, if every adsorbate crowds every other": {"50 to 525 °C": "no growth of Ru, with solid C favoured", "550 to 650 °C": "self-limited growth, with solid C favoured"}}, "one_simulated_cycle": {"about": "Cycle 14 of rev-vdW-DF2's simulation at 350 °C, on each nm². Only the largest amounts are given.", "doses": [{"dose": "Ru(C6H6)(chd)", "gases_given_off_less_taken_up": {"C6H6(g)": 2.6, "H2(g)": 1.6, "Ru(C6H6)(chd)(g)": -1.5, "chd(g)": 0.24}, "left_after_its_purge": {"C2*": 8.1, "CHCHC*": 0.49}}, {"dose": "H2", "gases_given_off_less_taken_up": {"H2(g)": -0.95, "C2H4(g)": 0.57, "CH4(g)": 0.057}, "left_after_its_purge": {"C2*": 8.0, "CHCHC*": 0.18}}]}, "simulated_window_up_to_400_°C": {"rev-vdW-DF2": "none", "r²SCAN+rVV10": "none", "optB88-vdW": "none", "RPBE": "50 to 275 °C", "agreement": "The functionals disagree on whether there is one.", "rev-vdW-DF2, if every adsorbate crowds every other": "none", "what the precursor's own deposition leaves of each window if its carbon can also become graphite with no barrier": {"RPBE": "50 to 200 °C"}, "self-limited growth, without the window's other conditions": {"rev-vdW-DF2": "300 to 400 °C", "r²SCAN+rVV10": "350 to 400 °C", "optB88-vdW": "300 to 400 °C", "RPBE": "50 to 400 °C"}}}